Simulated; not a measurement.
{"formula": "BaIr2Zn", "space_group": "R3m", "property": "optical response and colour of a metal", "method": {"name": "r²SCAN", "program": "dft", "known_error": "In our tests on 21 metals, its reflectance near 633 nm missed the measured one by 4 percentage points in the median, but by 19 to 28 in copper, TiN and AuAl₂, and in an earlier test by 38 in VN."}, "notes": ["The spectrum is that of independent particles, without local fields or spin–orbit coupling. The free electrons' damping isn't calculated, but taken as 0.1 eV. The transitions between bands are smeared by 0.1 eV, and their lifetimes, which would smooth peaks and dips, are left out.", "A reflectance is a flat surface's at normal incidence, and the colour is that of its mirror reflection in daylight. They and ε are means over polarisations. The film is free-standing and has that mean ε, and the sunlight is AM1.5G. The sphere is far smaller than the wavelength, and a value for a range is a mean over photon energy.", "These are the figures of the magnetic order that is given, and can change much with that order. The plasma energy and colour can be far off if the moments are false.", "The lowest plasmon is taken as the first energy at which ε₁ rises through zero with an ε₂ under 2, or under 5 if that zero is sharp. The strongest peak of energy loss can lie far higher. Over 8 eV ε₁ often grazes zero, so the plasmon can be many eV wide, and another zero could have counted. Its energy hasn't been tested against measurement.", "The remaining notes are on the crystal's structure and ground state.", "The magnetic orders were compared without spin–orbit coupling, which is strong on Ir, and can change which is lowest."], "caution": "The crystal's structure or ground state is in some doubt; see the notes after the results.", "structure": {"cell": {"a": 4.405, "c": 16.839}, "sites": [["Ba", "3a", 0, 0, 0], ["Ir", "3a", 0, 0, 0.1861], ["Ir", "3a", 0, 0, 0.5129], ["Zn", "3a", 0, 0, 0.8165]], "relaxed_in": "r²SCAN", "starting_structure": "a calculated one from the Alexandria database"}, "values": {"unscreened_plasma_energy_of_free_electrons_eV": 4.2, "least_unscreened_plasma_energy_over_polarisations_eV": 1.72, "polarisation_of_plasmon_and_onset": "across c", "lowest_plasmon_eV": 10.85, "interband_onset_eV": null, "reflectance_percent": {"450 nm": 44, "550 nm": 45, "633 nm": 44, "650 nm": 46}, "permittivity_at_633_nm": {"ε1": 3.7, "ε2": 11}, "interband_ε2": {"0.5 eV": 28, "0.75 eV": 17, "1 eV": 14, "1.25 eV": 12, "1.5 eV": 12, "2 eV": 11, "3 eV": 9.8, "5 eV": 7.2}, "colour_CIELAB": {"L*": 73, "a*": 0, "b*": 1, "C*": 1}, "sunlight_absorbed_by_an_opaque_piece_percent": 51, "daylight_through_a_10_nm_film_percent": 35, "width_of_hyperbolic_range_eV": 0.29, "absorption_of_a_small_sphere_in_water_um2_per_um3": {"400 to 700 nm": 16, "700 to 1350 nm": 5.8}, "mean_interband_ε2_from_800_to_2500_nm": 15}, "ground_state": {"method": "r²SCAN", "program": "dft", "energy_above_hull_meV_per_atom": 28, "magnetic_order": "ferromagnetic", "kind_of_order_is_decided_in_this_method": false}, "notes_on_the_results": {"notes": ["The free electrons' plasma energy is 4.20 eV (5.0 across c and 1.7 along c). The plasmon is given for light polarised across c, where the crystal conducts best. That polarisation's ε₁ first rises through zero at 2.05 eV, but with an ε₂ of 14 that is too damped to count as a plasmon. The lowest zero that is sharp, or has little loss, is the plasmon at 10.85 eV.", "For light polarised across c, the ε₂ of the transitions between bands is already over 1 at 0.3 eV, the lowest energy that is looked at, so no onset is given. A clear window, in which it stays under 1 just above the plasmon, is looked for only where the plasmon lies under 5 eV.", "At 633 nm, by axis, ε is −1.3 + 13i across c and 14 + 6.0i along c. Depending on the polarisation, it reflects 49% across c and 36% along c, a contrast of 13 points.", "The absorption of a small sphere of it in water has no strong, clear peak between 0.5 and 5 eV, but rises to 64 μm² per μm³ by 5 eV. The sphere's plasmon needs ε₁ near −3.5 and a small ε₂.", "From 0.56 eV to 0.85 eV the crystal is hyperbolic: ε₁ is negative for one polarisation and positive for another, and in both larger in size than ε₂. The loss matters least at 0.59 eV, where ε is −63 + 45i across c and 3.7 + 2.5i along c. Its lower end is set by the positive ε₁, and just beyond it ε is 2.4 + 2.8i along c. Its upper end is set by the negative ε₁, and just beyond it ε is −26 + 27i across c.", "The remaining notes are on the crystal's structure and ground state.", "The magnetic order is undecided, since the lowest states are too close to rank with confidence. DFT often gives a metal weak moments that the real one lacks, so this one's may not be real."]}, "run_times": {"this_property": ["r²SCAN single point with independent-particle optics (4 atoms, 2,704 k-points, 1,352-point k-mesh for the optics, 71 bands, k·p interpolation between the k-points, spin-polarised): 62 s on 16 vCPUs (AMD EPYC)."]}}